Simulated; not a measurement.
{"formula": "ZrRh5P", "space_group": "P4/mmm", "property": "relaxed structure and formation energy", "method": {"name": "r²SCAN", "program": "dft", "known_error": "On alloys and other crystals with few anions or none in our tests, it missed measured formation enthalpies by 0.05 eV per atom and volumes by 1.5% on average. Its competing phases and elements may have used any of our builds. Put on one zero, their energies agreed within 0.13 meV per atom in nine of ten, but about one magnetic run in fifty ended in another state."}, "notes": ["A learned potential took the relaxation's first steps, and DFT finished it. No distortion of lower symmetry was looked for, except any that an order of spins or orbitals brings, so the crystal may be unstable against one.", "The hull is built from a list of measured and predicted phases of these elements, in the same method. Most of those were relaxed by a learned potential and then loosely by DFT, which in a few left the potential's cell as it was.", "In our tests the cohesive energies of 22 transition metals missed by 0.4 eV per atom on average, and a compound carries its elements' errors in proportion.", "The states at the Fermi level are averaged over about 0.1 eV.", "A label such as Rh1 counts that element's sites, in the structure's order.", "The formation energy is relative to ω-Zr (lower in r²SCAN than its usual form), fcc Rh and black P (measured enthalpies usually start from red P or else from white P, which lies higher).", "Our list of phases has no other structure of this formula, so none was compared."], "values": {"formation_energy_eV_per_atom": -0.77, "energy_above_hull_meV_per_atom": 14, "cohesive_energy_eV_per_atom": 5.95, "band_gap_eV": 0.0, "states_at_fermi_level_per_eV_per_atom": 0.53, "unenhanced_sommerfeld_coefficient_mJ_per_K2_per_mol_of_atoms": 1.26, "density_g_per_cm3": 10.28, "volume_Å3_per_atom": 14.7, "magnetic_order": "none", "dimensions_of_bonding": 3, "is_polar": false, "nearest_neighbours_Å": {"Rh–P": 2.38, "Zr–Rh": 2.76}, "neighbours": {"Zr": "12 Rh (4 at 2.76 and 8 at 2.80 Å) [cuboctahedron]", "Rh1": "4 Zr at 2.76 Å and 8 Rh at 2.80 Å [cuboctahedron]", "Rh2": "2 P at 2.38 Å (110° apart), 7 Rh (1 at 2.72, 4 at 2.76 and 2 at 2.80 Å) and 2 Zr at 2.80 Å", "P": "8 Rh at 2.38 Å [PRh₈ cube]"}, "shortest_distances_of_other_pairs_Å": {"Zr–Zr": 3.91}, "lowest_mixture_of_other_formulas": [{"formula": "ZrRh3", "space_group": "Pm-3m", "share_of_atoms": 0.571, "formation_energy_eV_per_atom": -0.74, "structure_is_from": "the Materials Project"}, {"formula": "Rh2P", "space_group": "Fm-3m", "share_of_atoms": 0.429, "formation_energy_eV_per_atom": -0.844, "structure_is_from": "the Materials Project"}], "energy_above_that_mixture_meV_per_atom": 14}, "structure": {"cell": {"a": 3.906, "c": 6.744}, "sites": [["Zr", "1a", 0, 0, 0], ["Rh", "1c", 0.5, 0.5, 0], ["Rh", "4i", 0, 0.5, 0.2982], ["P", "1d", 0.5, 0.5, 0.5]], "relaxed_in": "r²SCAN", "before_relaxation": {"source": "a calculated one from the Alexandria database", "space_group": "P4/mmm", "cell": {"a": 3.942, "c": 6.798}, "sites": [["Zr", "1a", 0, 0, 0], ["Rh", "1c", 0.5, 0.5, 0], ["Rh", "4i", 0, 0.5, 0.2984], ["P", "1d", 0.5, 0.5, 0.5]]}}, "notes_on_the_results": {"notes": ["No lower state came from starting with parallel spins."]}, "run_times": {"relaxation_and_ground_state": ["The learned potential PET-MAD, first guess at the structure, which DFT may not use (7 atoms): 15 s on 4 vCPUs (AMD EPYC).", "r²SCAN single point, 5 runs (7 atoms): from 6 s (294 k-points, light settings) to 11 s (810 k-points) on 4 vCPUs (AMD EPYC), summing to 47 s.", "r²SCAN relaxation (7 atoms, 384 k-points, 5 steps): 15 s on 4 vCPUs (AMD EPYC).", "r²SCAN relaxation (7 atoms, 810 k-points, 4 steps): 8 s on 16 vCPUs (AMD EPYC).", "r²SCAN single point with band energies (7 atoms, 392 k-points, bands at 205 k-points): 16 s on 4 vCPUs (AMD EPYC).", "Together these used 8.3 vCPU-minutes."]}}